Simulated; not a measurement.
{"formula": "Pb4Ga4GeS12", "space_group": "P-42_1c", "property": "relaxed structure and ground state", "method": {"name": "AM05", "program": "VASP 6.6.1", "in_general": "The crystal is relaxed with density functional theory in VASP, a plane-wave PAW code, using AM05, a GGA functional, with spin. DFT starts from a learned potential's guess (PET-MAD or PET-OMat) where that lies near the starting structure, and from the starting structure too where the guess goes far. A few collinear magnetic orders are tried wherever a moment survives, and the relaxation keeps the starting symmetry unless such an order lowers it. All this is at 0 K, for perfectly ordered crystals, without zero-point energy, spin–orbit coupling, a Hubbard U or long-range dispersion forces. VASP gives the energies, forces and stresses, and our own optimiser moves the atoms and the cell, with the stress corrected for the finite cutoff.", "caveats": ["Spin–orbit coupling, which is left out, may narrow this gap. In our tests on 186 insulators with lead, pooled over methods from PBE and r²SCAN to hybrids and G₀W₀, it took 0.3 eV off the gap in the median, and up to 1.4."]}, "structure": {"cell": {"a": 12.788, "c": 6.151}, "sites": [["Pb", "8e", 0.006, 0.3175, 0.4041], ["Ga", "8e", 0.1474, 0.7643, 0.9572], ["Ge", "2a", 0, 0, 0], ["S", "8e", 0.0188, 0.6404, 0.9599], ["S", "8e", 0.0909, 0.0989, 0.231], ["S", "8e", 0.1873, 0.794, 0.3147]], "relaxed_in": "AM05", "starting_structure": "a measured one from the Crystallography Open Database", "before_relaxation": {"space_group": "P-42_1c", "cell": {"a": 12.673, "c": 6.128}, "sites": [["Pb", "8e", 0.0106, 0.3139, 0.4118], ["Ga", "8e", 0.1482, 0.7645, 0.9509], ["Ge", "2a", 0, 0, 0], ["S", "8e", 0.0176, 0.6401, 0.9641], ["S", "8e", 0.0933, 0.0957, 0.2388], ["S", "8e", 0.1912, 0.797, 0.3044]]}}, "values": {"volume_Å3_per_atom": 23.95, "density_g_per_cm3": 5.17, "band_gap_eV": 2.32, "least_direct_gap_eV": 2.43, "magnetic_order": "none"}, "measured": ["Measured at an unlisted temperature: a = 12.673 Å and c = 6.128 Å (Chen et al., Inorganic Chemistry, 2013; COD 4335589). The relaxed volume is 2.2% larger. In the measured cell, the relaxed fractional coordinates put every atom within 0.09 Å of its measured place."], "notes_on_the_results": {"notes": ["Relaxed Pb₄Ga₄GeS₁₂: space group P-42_1c, 42 atoms in the primitive cell, 23.95 Å³ per atom, 5.17 g/cm³", "Neighbours: Pb has 5 S at 2.80 to 3.18 Å [2 more S at 3.48 to 3.51 Å]. Ga has 4 S (1 at 2.27, 1 at 2.28 and 2 at 2.29 Å) [GaS₄ tetrahedron, angles 105 to 115°]. Ge has 4 S at 2.23 Å [GeS₄ tetrahedron, angles 101 to 114°]. S1 has 1 Ga at 2.28 Å and 3 Pb (1 at 2.80, 1 at 2.83 and 1 at 3.11 Å). S2 has 1 Ge at 2.23 Å, 1 Ga at 2.27 Å (Ge–S–Ga 105°) and 1 Pb at 3.18 Å. S3 has 2 Ga at 2.29 Å (109° apart) and 1 Pb at 2.91 Å. The shortest Pb–Ga distance is 3.50 Å, Ga–Ge 3.57 Å and Ga–Ga 3.73 Å.", "Elemental S couldn't be calculated in AM05, so there is no formation energy.", "Magnetism: no moments survive from a start with parallel spins.", "Band gap (AM05): 2.32 eV, indirect, from M to A. The least direct gap is 2.43 eV, at A. Spin–orbit coupling, which is left out, may narrow this gap. In our tests on 186 insulators with lead, pooled over methods from PBE and r²SCAN to hybrids and G₀W₀, it took 0.3 eV off the gap in the median, and up to 1.4."]}, "run_times": {"this_calculation": ["The learned potential PET-MAD, first guess at the structure, which DFT may not use (42 atoms): 26 s on 4 vCPUs (AMD EPYC).", "VASP, AM05 single point, 2 runs (42 atoms): 3.5 min (4 k-points, spin-polarised, light settings) and 4.4 min (24 k-points) on 32 vCPUs.", "The learned potential PET-OMat, finite-difference Hessian to precondition DFT's relaxation (42 atoms): 11 s on 4 vCPUs (Intel Xeon).", "VASP, AM05 relaxation (42 atoms, 4 k-points, 4 steps): 8.0 min on 32 vCPUs (AMD EPYC).", "VASP, AM05 single point with band energies (42 atoms, 12 k-points, bands at 68 k-points): 25 min on 32 vCPUs (Intel Xeon).", "Together these used 22 vCPU-hours."]}}